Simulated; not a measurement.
{"formula": "CrNi5Rh6", "space_group": "Cmmm", "property": "magnetocrystalline anisotropy and orbital moments", "method": {"name": "r²SCAN with spin–orbit coupling, in the projected form, by second variation, summed by tetrahedra, without the spins' canting", "program": "dft", "known_error": "On 20 ferromagnetic metals in our tests, given their measured structures and orders, it had the measured easy direction for 16 and the anisotropy constant within a factor of two for 10, but another order can reverse its sign. r²SCAN has no unique form for spins that can tilt. On 60 random magnets with small cells, in the DFT code but with smearing, older PAW data and coarser k-meshes, the spin–orbit part in its multicollinear form, which we trust less, differed from the projected form's by a median of 21%, and had the other sign for 6."}, "notes": ["The anisotropy field is 2K/M, the magnetic hardness is √(K/μ₀M²), and the bound on the energy product is for a coercivity as large as that field.", "The anisotropy is for 0 K, and includes the dipolar energy. We haven't tested the orbital moments against measurements.", "The remaining notes are on the crystal's structure and ground state.", "r²SCAN puts the magnetic metals Cr, Fe and Co too low in energy beside many of their compounds, so one that has been made can seem unstable, most of all where that element is among its competing phases.", "r²SCAN can give a metal moments that are too large, or that the real one lacks, and can choose the wrong order."], "caution": "The crystal's structure or ground state is in some doubt; see the notes after the results.", "values": {"anisotropy_constant_MJ_per_m3": 1.97, "anisotropy_energy_meV_per_magnetic_atom": 0.31, "easy_axis": "c", "hard_axis": "a", "direction_is_clear_of_the_k_point_error": true, "anisotropy_field_T": 10, "magnetic_hardness_parameter": 3.26, "bound_on_the_energy_product_kJ_per_m3": 47, "spin_magnetisation_T": 0.48, "orbital_moments_μB": {"spins along c": {"Cr": 0.003, "Ni1": 0.079, "Ni2": 0.066, "Ni3": 0.072, "Rh1": 0.061, "Rh2": 0.062}, "spins along b": {"Cr": 0.012, "Ni1": 0.061, "Ni2": 0.054, "Ni3": 0.057, "Rh1": 0.065, "Rh2": 0.068}}}, "structure": {"cell": {"a": 3.729, "b": 11.184, "c": 7.225}, "sites": [["Cr", "2a", 0, 0, 0], ["Ni", "2d", 0, 0, 0.5], ["Ni", "4i", 0, 0.3314, 0], ["Ni", "4j", 0, 0.3359, 0.5], ["Rh", "4l", 0, 0.5, 0.2492], ["Rh", "8n", 0, 0.1675, 0.2507]], "relaxed_in": "r²SCAN", "starting_structure": "a calculated one from the Alexandria database"}, "ground_state": {"method": "r²SCAN", "program": "dft", "energy_above_hull_meV_per_atom": 42, "magnetic_order": "ferrimagnetic"}, "notes_on_the_results": {"notes": ["In the calculated order, spins are parallel out to 2.62 Å, and opposed in all of the Cr–Ni2 pairs at 2.65 Å and in none of the Ni3–Ni3 pairs at 2.68 Å. An element's sites are numbered as they come in the structure. The real crystal's pattern can be another.", "Spin–orbit coupling is added to the collinear state by second variation. In r²SCAN the spin moments within atomic spheres are Cr −2.56, Ni1 1.04, Ni2 0.92, Ni3 1.00, Rh1 0.73, Rh2 0.78 μB. The magnetic atoms are taken to be those of Cr, Ni1, Ni2 and Ni3.", "The easiest direction is c. Spins along b cost 0.309 meV per magnetic atom more, and along a, the hardest, 0.349. The barrier between the first two is K = 1.97 MJ/m³, to within about 0.13 from the k-points and how they are summed.", "In meV per magnetic atom, the energy along b less that along c is made of +0.344 from spin–orbit coupling in second variation with smearing, −0.034 from removing the smearing and −0.001 from the dipolar fields between the atoms (without a sample's shape). Half the change in each element's spin–orbit energy is Cr +0.005, Ni −0.096, Rh +0.434. That splits what two elements cause together equally between them, and would add up to the first part if second order were exact.", "Orbital moments are means over a site's atoms, projected on orthogonalised (Löwdin) atomic orbitals, in second variation, and positive where parallel to the atom's spin.", "The dipolar part is summed over the spin density of the run without spin–orbit coupling. It leaves out each atom's field on itself, taking an atom to be all the points that lie nearest to it.", "In its projected form, r²SCAN sees the spin density only along the direction that is being tested, so a tilt of the spins away from that direction has no exchange field. Symmetry lets the spins cant when they lie along some of these directions. The projected form leaves out the energy of that canting, which can exceed the whole anisotropy, and reverse its sign.", "The finest k-mesh has 2,400 points. The directions' energies are summed on it by tetrahedra, which have no smearing but converge more slowly with the k-mesh. The density, the spin and orbital moments and the elements' shares have a Gaussian smearing of 0.1 eV. The PAW data and the cutoff, of 528 eV, are the defaults of the DFT code.", "The remaining notes are on the crystal's structure and ground state.", "The ground state leaves out spin–orbit coupling, which is strong on Rh, and can change or remove the moments, and with them the order and any gap."]}, "run_times": {"this_property": ["r²SCAN single point (12 atoms, 300 k-points, spin-polarised): 40 s on 8 vCPUs (Intel Xeon).", "NumPy and SciPy, dipolar sum over the spin density: 8 s on 8 vCPUs (Intel Xeon).", "r²SCAN single point with force-theorem magnetic anisotropy, continued from the converged state (12 atoms, 300 k-points, 2,400-point k-mesh for the non-self-consistent bands, spin-polarised): 9.3 min on 8 vCPUs (Intel Xeon).", "Together these used 81 vCPU-minutes."]}}